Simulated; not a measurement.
{"formula": "Au4Zn", "space_group": "I4/m", "property": "electric field gradients and quadrupole couplings", "method": {"name": "r²SCAN", "program": "dft", "known_error": "These runs use's own PAW data, which differ from the ground state's."}, "notes": ["The gradients are for atoms at rest. Vzz is the tensor's principal value of largest size. A coupling is the size of eQVzz/h, for the isotope's tabulated quadrupole moment Q (Stone, IAEA, INDC(NDS)-0833, 2021).", "Spin–orbit coupling is left out, which can move the gradients at and beside Au. In our tests it moved some heavy elements' by next to nothing, and Bi's in Bi₂Se₃ by over half."], "caution": "Some of these results are doubtful; see the notes after them.", "values": {"sites": {"Au": {"Vzz_1e21_V_per_m2": -4.8, "asymmetry": 0.61, "Vzz_axis": "at right angles to c", "isotope": "197Au", "quadrupole_coupling_size_MHz": 63.5, "highest_NQR_line_MHz": 33.7}, "Zn": {"Vzz_1e21_V_per_m2": -0.62, "asymmetry": 0.0, "isotope": "67Zn", "quadrupole_coupling_size_MHz": 1.82, "highest_NQR_line_MHz": 0.547}}}, "structure": {"cell": {"a": 6.495, "c": 3.998}, "sites": [["Au", "8h", 0.2057, 0.4002, 0], ["Zn", "2a", 0, 0, 0]], "relaxed_in": "r²SCAN", "starting_structure": "a guess, made by putting other elements into a known structure and scaling its cell"}, "ground_state": {"method": "r²SCAN", "program": "dft", "energy_above_hull_meV_per_atom": 25, "magnetic_order": "none"}, "notes_on_the_results": {"notes": ["By Löwdin's projections in the DFT code, Au's d orbitals hold 9.78 electrons, and dxy + dx²−y² − (dxz + dyz)/2 − dz² is 0.00, with z along the axis of Vzz. These counts move charge from anions to cations, so they compare only between sites with like neighbours, and to about 0.03 electron. A positive imbalance makes Vzz more positive, but uneven p orbitals, which aren't counted, often outweigh it.", "The gradient at Au is less sure than the known error says. Those of linear gold(I) were 11 to 38% too small, and those of square-planar gold(III) up to 1.9 mm/s off, most of all where the measured one is near zero.", "At Zn, a coarser mesh of k-points may change the gradient by up to a quarter, or by 0.04 × 10²¹ V/m² where it is small."]}, "run_times": {"this_property": ["r²SCAN single point with electric field gradients (5 atoms, 4,860 k-points): 50 s on 4 vCPUs (Intel Xeon).", "r²SCAN single point with electric field gradients on a coarser k-mesh as a check (5 atoms, 2,592 k-points): 17 s on 4 vCPUs (Intel Xeon).", "r²SCAN single point (5 atoms, 1,215 k-points): 14 s on 4 vCPUs (AMD EPYC).", "Together these used 5.4 vCPU-minutes."]}}